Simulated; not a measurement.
{"formula": "Mg3Ta6O11", "space_group": "P-3m1", "property": "band gap under pressure", "method": {"name": "r²SCAN, from cells of slightly less and more volume with the shape and atoms relaxed, at 0 K", "program": "dft", "known_error": "In our tests of r²SCAN on nine mostly stiff crystals without moments, the gap's dE/d ln V was on average 1.0 eV from the measured one and its dE/dP 7 meV per GPa, though a soft crystal's error per GPa can be many times that."}, "notes": ["The slopes leave out spin–orbit coupling, which can change them.", "The remaining notes are on the crystal's structure and ground state.", "With spin–orbit coupling a gap in r²SCAN is usually too narrow, so it needn't be nearer the real one than the gap without."], "caution": "Some of these results are doubtful; see the notes after them.", "values": {"gap_slope_with_pressure_meV_per_GPa": -8.1, "gap_slope_with_log_volume_eV": 1.66, "least_direct_gap_slope_with_log_volume_eV": 0.72, "hydrostatic_bulk_modulus_GPa": 204}, "structure": {"cell": {"a": 6.043, "c": 7.466}, "sites": [["Mg", "1a", 0, 0, 0], ["Mg", "2d", "1/3", "2/3", 0.0745], ["Ta", "6i", 0.1532, 0.8468, 0.6519], ["O", "2d", "1/3", "2/3", 0.8091], ["O", "3f", 0.5, 0, 0.5], ["O", "6i", 0.1563, 0.8437, 0.1725]], "relaxed_in": "r²SCAN", "starting_structure": "a guess, made by putting other elements into another crystal's structure, and relaxing or resizing it with learned potentials"}, "ground_state": {"method": "r²SCAN", "program": "dft", "energy_above_hull_meV_per_atom": 6, "band_gap_eV": 0.67, "band_gap_with_spin_orbit_eV": 0.51, "magnetic_order": "none"}, "notes_on_the_results": {"notes": ["With 2% less and more volume (steps of 0.02 in ln V), and the shape and atoms relaxed, the pressure changes by +4.28 and −3.90 GPa, which is a bulk modulus of 204 GPa. Each 1% of volume changes a by 0.32% and c by 0.36%.", "The r²SCAN gap changes by −34 meV when squeezed and by +33 meV when stretched, so dE/d ln V is 1.66 eV and dE/dP is −8.1 meV per GPa.", "The least direct gap changes by −15 meV when squeezed and by +14 meV when stretched, so its dE/d ln V is 0.72 eV and its dE/dP is −3.5 meV per GPa.", "A slope of under 1 eV in the volume is within the method's error, so even its sign is unsure.", "The remaining notes are on the crystal's structure and ground state.", "At its size, the gap in r²SCAN is typically 20 to 40% too narrow, by our tests, and can be under half the real one."]}, "run_times": {"this_property": ["r²SCAN relaxation in a fixed cell, 5 runs (20 atoms, 144 k-points): from 8 s (1 step) to 28 s (5 steps) on 16 vCPUs, summing to 90 s.", "r²SCAN single point with band energies, 3 runs (20 atoms, bands at 36 k-points): from 5 s to 8 s (both of those: 5×5×5 k-mesh) on 16 vCPUs, summing to 19 s.", "Together these used 29 vCPU-minutes."]}}